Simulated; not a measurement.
{"series": "Core levels after adsorption of Hhfac on bare silicides and aluminides", "what_changes": "the compound", "about": "These values are gathered from the members' own records, and the series may have further members that aren't given here. A pair of members is compared in the methods that have both. The methods disagree on it if two put it in opposite orders, each by more than any stated margin, and it's otherwise too close to tell if one is within that margin. Signs are counted likewise. A percentage is null where the mean size is within the margin. Agreement between methods doesn't show that they're right.", "quantities": [{"quantity": "F 1s binding energy from the Fermi level, in eV", "methods_and_checks": ["Plane-wave PAW DFT in VASP 6.6.1, as the difference of total energies with and without a core hole, corrected on a surface for the hole's periodic images. Each functional takes the same structure, which r²SCAN+rVV10 in our DFT code relaxed, mostly from a learned potential's proposal. Each element's binding energies are tied to one measured line, so the functionals' agreement on their size shows little, and it's their changes between members that test them. The runs have a frozen core, and on our test molecules r²SCAN's 2p shifts of Al, Si, P and S were on average 6 to 7% larger than all-electron PySCF's, by up to 0.6 eV, and some metals' were off by as large a share or more. A small shift whose initial- and final-state parts nearly cancel can be off by a larger one. A member with unlike atoms of an element gives the sort that its note names. Unless the quantity names an element, that atom can be of another element from one member to the next, as the one that binds comes first. Outside metals each face has its own zero, its vacuum level, so a change of binding energy between faces includes that of their potentials, and spectra wouldn't show it as it stands. Members can differ in their site and coverage, and their own records have the known errors."], "members": [{"member": "bare C54-TiSi₂(001)", "note": "1s of F in Hhfac, bonded to C, and to Ti of the surface; its sort is unchecked against measurements", "r²SCAN": 688.42, "RPBE": 688.17, "PBEsol": 688.26}, {"member": "bare CoSi₂(111), ending in a Si–Co–Si trilayer", "note": "1s of F in Hhfac, bonded to C; its sort is unchecked against measurements", "r²SCAN": 687.09, "RPBE": 687.06, "PBEsol": 687.12}, {"member": "bare NiSi(010), in the setting Pnma, whose b is the shortest axis", "note": "1s of F in Hhfac, bonded to C; its sort is unchecked against measurements", "r²SCAN": 687.8, "RPBE": 687.72, "PBEsol": 687.74}, {"member": "bare NiAl(110)", "note": "1s of F in Hhfac, bonded to C; its sort is unchecked against measurements", "r²SCAN": 687.53, "RPBE": 687.46, "PBEsol": 687.5}, {"member": "bare RuAl(110)", "note": "1s of F in Hhfac, bonded to C; its sort is unchecked against measurements", "r²SCAN": 687.46, "RPBE": 687.38, "PBEsol": 687.41}], "agreement": {"margin": 0.1, "all methods": {"on_each_member's_sign": {"agree": 5, "disagree": 0}, "on_each_pair's_order": {"agree": 9, "disagree": 0, "too_close_to_tell": 1}}, "RPBE against r²SCAN": {"on_each_member's_sign": {"agree": 5, "disagree": 0}, "on_each_pair's_order": {"agree": 9, "disagree": 0, "too_close_to_tell": 1}, "mean_difference": -0.102, "mean_absolute_difference_as_percent_of_the_mean_size": 0.0, "mean_absolute_difference_in_changes_between_members_as_percent_of_their_mean_size": 15.0}, "PBEsol against r²SCAN": {"on_each_member's_sign": {"agree": 5, "disagree": 0}, "on_each_pair's_order": {"agree": 9, "disagree": 0, "too_close_to_tell": 1}, "mean_difference": -0.054, "mean_absolute_difference_as_percent_of_the_mean_size": 0.0, "mean_absolute_difference_in_changes_between_members_as_percent_of_their_mean_size": 13.7}}}, {"quantity": "shift from free Hhfac's F bonded to C, in eV", "methods_and_checks": ["Plane-wave PAW DFT in VASP 6.6.1, as the difference of total energies with and without a core hole, corrected on a surface for the hole's periodic images. Each functional takes the same structure, which r²SCAN+rVV10 in our DFT code relaxed, mostly from a learned potential's proposal. Each element's binding energies are tied to one measured line, so the functionals' agreement on their size shows little, and it's their changes between members that test them. The runs have a frozen core, and on our test molecules r²SCAN's 2p shifts of Al, Si, P and S were on average 6 to 7% larger than all-electron PySCF's, by up to 0.6 eV, and some metals' were off by as large a share or more. A small shift whose initial- and final-state parts nearly cancel can be off by a larger one. A member with unlike atoms of an element gives the sort that its note names. Unless the quantity names an element, that atom can be of another element from one member to the next, as the one that binds comes first. Outside metals each face has its own zero, its vacuum level, so a change of binding energy between faces includes that of their potentials, and spectra wouldn't show it as it stands. Members can differ in their site and coverage, and their own records have the known errors."], "members": [{"member": "bare C54-TiSi₂(001)", "note": "1s of F in Hhfac, bonded to C, and to Ti of the surface; counted from free Hhfac's F bonded to C (the mean of 3 such atoms, at 694.56 eV in r²SCAN, which lie from 694.52 to 694.63); its sort is unchecked against measurements", "r²SCAN": -2.37, "RPBE": -2.51, "PBEsol": -2.42}, {"member": "bare CoSi₂(111), ending in a Si–Co–Si trilayer", "note": "1s of F in Hhfac, bonded to C; counted from free Hhfac's F bonded to C (the mean of 6 such atoms, at 694.49 eV in r²SCAN, which lie from 694.41 to 694.63); its sort is unchecked against measurements", "r²SCAN": -2.1, "RPBE": -2.14, "PBEsol": -2.13}, {"member": "bare NiSi(010), in the setting Pnma, whose b is the shortest axis", "note": "1s of F in Hhfac, bonded to C; counted from free Hhfac's F bonded to C (the mean of 6 such atoms, at 694.49 eV in r²SCAN, which lie from 694.41 to 694.63); its sort is unchecked against measurements", "r²SCAN": -1.97, "RPBE": -2.0, "PBEsol": -1.97}, {"member": "bare NiAl(110)", "note": "1s of F in Hhfac, bonded to C; counted from free Hhfac's F bonded to C (the mean of 6 such atoms, at 694.49 eV in r²SCAN, which lie from 694.41 to 694.63); its sort is unchecked against measurements", "r²SCAN": -2.13, "RPBE": -2.18, "PBEsol": -2.14}, {"member": "bare RuAl(110)", "note": "1s of F in Hhfac, bonded to C; counted from free Hhfac's F bonded to C (the mean of 6 such atoms, at 694.49 eV in r²SCAN, which lie from 694.41 to 694.63); its sort is unchecked against measurements", "r²SCAN": -2.29, "RPBE": -2.3, "PBEsol": -2.24}], "agreement": {"margin": 0.1, "all methods": {"on_each_member's_sign": {"agree": 5, "disagree": 0}, "on_each_pair's_order": {"agree": 7, "disagree": 0, "too_close_to_tell": 3}}, "RPBE against r²SCAN": {"on_each_member's_sign": {"agree": 5, "disagree": 0}, "on_each_pair's_order": {"agree": 8, "disagree": 0, "too_close_to_tell": 2}, "mean_difference": -0.054, "mean_absolute_difference_as_percent_of_the_mean_size": 2.5, "mean_absolute_difference_in_changes_between_members_as_percent_of_their_mean_size": 28.3}, "PBEsol against r²SCAN": {"on_each_member's_sign": {"agree": 5, "disagree": 0}, "on_each_pair's_order": {"agree": 7, "disagree": 0, "too_close_to_tell": 3}, "mean_difference": -0.008, "mean_absolute_difference_as_percent_of_the_mean_size": 1.3, "mean_absolute_difference_in_changes_between_members_as_percent_of_their_mean_size": 23.2}}}, {"quantity": "O 1s binding energy from the Fermi level, in eV", "methods_and_checks": ["Plane-wave PAW DFT in VASP 6.6.1, as the difference of total energies with and without a core hole, corrected on a surface for the hole's periodic images. Each functional takes the same structure, which r²SCAN+rVV10 in our DFT code relaxed, mostly from a learned potential's proposal. Each element's binding energies are tied to one measured line, so the functionals' agreement on their size shows little, and it's their changes between members that test them. The runs have a frozen core, and on our test molecules r²SCAN's 2p shifts of Al, Si, P and S were on average 6 to 7% larger than all-electron PySCF's, by up to 0.6 eV, and some metals' were off by as large a share or more. A small shift whose initial- and final-state parts nearly cancel can be off by a larger one. A member with unlike atoms of an element gives the sort that its note names. Unless the quantity names an element, that atom can be of another element from one member to the next, as the one that binds comes first. Outside metals each face has its own zero, its vacuum level, so a change of binding energy between faces includes that of their potentials, and spectra wouldn't show it as it stands. Members can differ in their site and coverage, and their own records have the known errors."], "members": [{"member": "bare C54-TiSi₂(001)", "note": "1s of O in Hhfac, bonded to H and C, and to Ti of the surface; its sort is unchecked against measurements", "r²SCAN": 534.25, "RPBE": 534.07, "PBEsol": 534.18}, {"member": "bare CoSi₂(111), ending in a Si–Co–Si trilayer", "note": "1s of O in Hhfac, bonded to C, and to Si of the surface; its sort is unchecked against measurements", "r²SCAN": 531.43, "RPBE": 531.42, "PBEsol": 531.59}, {"member": "bare NiSi(010), in the setting Pnma, whose b is the shortest axis", "note": "1s of O in Hhfac, bonded to H and C, and to Si of the surface; its sort is unchecked against measurements", "r²SCAN": 533.73, "RPBE": 533.62, "PBEsol": 533.72}, {"member": "bare NiAl(110)", "note": "1s of O in Hhfac, bonded to H and C, and to Al of the surface; its sort is unchecked against measurements", "r²SCAN": 533.18, "RPBE": 533.13, "PBEsol": 533.22}, {"member": "bare RuAl(110)", "note": "1s of O in Hhfac, bonded to C, and to Al and Ru of the surface; its sort is unchecked against measurements", "r²SCAN": 531.52, "RPBE": 531.51, "PBEsol": 531.68}]}, {"quantity": "shift from free Hhfac's O bonded to H and C, in eV", "methods_and_checks": ["Plane-wave PAW DFT in VASP 6.6.1, as the difference of total energies with and without a core hole, corrected on a surface for the hole's periodic images. Each functional takes the same structure, which r²SCAN+rVV10 in our DFT code relaxed, mostly from a learned potential's proposal. Each element's binding energies are tied to one measured line, so the functionals' agreement on their size shows little, and it's their changes between members that test them. The runs have a frozen core, and on our test molecules r²SCAN's 2p shifts of Al, Si, P and S were on average 6 to 7% larger than all-electron PySCF's, by up to 0.6 eV, and some metals' were off by as large a share or more. A small shift whose initial- and final-state parts nearly cancel can be off by a larger one. A member with unlike atoms of an element gives the sort that its note names. Unless the quantity names an element, that atom can be of another element from one member to the next, as the one that binds comes first. Outside metals each face has its own zero, its vacuum level, so a change of binding energy between faces includes that of their potentials, and spectra wouldn't show it as it stands. Members can differ in their site and coverage, and their own records have the known errors."], "members": [{"member": "bare C54-TiSi₂(001)", "note": "1s of O in Hhfac, bonded to H and C, and to Ti of the surface; counted from free Hhfac's O bonded to H and C; its sort is unchecked against measurements", "r²SCAN": -2.43, "RPBE": -2.49, "PBEsol": -2.37}, {"member": "bare CoSi₂(111), ending in a Si–Co–Si trilayer", "note": "1s of O in Hhfac, bonded to H and C; counted from free Hhfac's O bonded to H and C; its sort is unchecked against measurements", "r²SCAN": -3.03, "RPBE": -3.04, "PBEsol": -3.0}, {"member": "bare NiSi(010), in the setting Pnma, whose b is the shortest axis", "note": "1s of O in Hhfac, bonded to H and C, and to Si of the surface; counted from free Hhfac's O bonded to H and C; its sort is unchecked against measurements", "r²SCAN": -1.99, "RPBE": -2.06, "PBEsol": -1.94}, {"member": "bare NiAl(110)", "note": "1s of O in Hhfac, bonded to H and C, and to Al of the surface; counted from free Hhfac's O bonded to H and C; its sort is unchecked against measurements", "r²SCAN": -2.43, "RPBE": -2.47, "PBEsol": -2.36}, {"member": "bare RuAl(110)", "note": "1s of O in Hhfac, bonded to H and C; counted from free Hhfac's O bonded to H and C; its sort is unchecked against measurements", "r²SCAN": -2.94, "RPBE": -2.94, "PBEsol": -2.83}], "agreement": {"margin": 0.1, "all methods": {"on_each_member's_sign": {"agree": 5, "disagree": 0}, "on_each_pair's_order": {"agree": 8, "disagree": 0, "too_close_to_tell": 2}}, "RPBE against r²SCAN": {"on_each_member's_sign": {"agree": 5, "disagree": 0}, "on_each_pair's_order": {"agree": 8, "disagree": 0, "too_close_to_tell": 2}, "mean_difference": -0.036, "mean_absolute_difference_as_percent_of_the_mean_size": 1.4, "mean_absolute_difference_in_changes_between_members_as_percent_of_their_mean_size": 7.3}, "PBEsol against r²SCAN": {"on_each_member's_sign": {"agree": 5, "disagree": 0}, "on_each_pair's_order": {"agree": 8, "disagree": 0, "too_close_to_tell": 2}, "mean_difference": 0.064, "mean_absolute_difference_as_percent_of_the_mean_size": 2.5, "mean_absolute_difference_in_changes_between_members_as_percent_of_their_mean_size": 6.9}}}, {"quantity": "C 1s binding energy from the Fermi level, in eV", "methods_and_checks": ["Plane-wave PAW DFT in VASP 6.6.1, as the difference of total energies with and without a core hole, corrected on a surface for the hole's periodic images. Each functional takes the same structure, which r²SCAN+rVV10 in our DFT code relaxed, mostly from a learned potential's proposal. Each element's binding energies are tied to one measured line, so the functionals' agreement on their size shows little, and it's their changes between members that test them. The runs have a frozen core, and on our test molecules r²SCAN's 2p shifts of Al, Si, P and S were on average 6 to 7% larger than all-electron PySCF's, by up to 0.6 eV, and some metals' were off by as large a share or more. A small shift whose initial- and final-state parts nearly cancel can be off by a larger one. A member with unlike atoms of an element gives the sort that its note names. Unless the quantity names an element, that atom can be of another element from one member to the next, as the one that binds comes first. Outside metals each face has its own zero, its vacuum level, so a change of binding energy between faces includes that of their potentials, and spectra wouldn't show it as it stands. Members can differ in their site and coverage, and their own records have the known errors."], "members": [{"member": "bare C54-TiSi₂(001)", "note": "1s of C in Hhfac, bonded to O and 2 C, and to Si of the surface; its sort is unchecked against measurements", "r²SCAN": 286.88, "RPBE": 286.75, "PBEsol": 286.88}, {"member": "bare CoSi₂(111), ending in a Si–Co–Si trilayer", "note": "1s of C in Hhfac, bonded to O and 2 C, and to Co of the surface; its sort is unchecked against measurements", "r²SCAN": 285.76, "RPBE": 285.74, "PBEsol": 285.91}, {"member": "bare NiSi(010), in the setting Pnma, whose b is the shortest axis", "note": "1s of C in Hhfac, bonded to O and 2 C, and to Si of the surface; its sort is unchecked against measurements", "r²SCAN": 286.53, "RPBE": 286.44, "PBEsol": 286.58}, {"member": "bare NiAl(110)", "note": "1s of C in Hhfac, bonded to O and 2 C, and to Ni of the surface; its sort is unchecked against measurements", "r²SCAN": 285.87, "RPBE": 285.85, "PBEsol": 286.0}, {"member": "bare RuAl(110)", "note": "1s of C in Hhfac, bonded to O and 2 C, and to Ru of the surface; its sort is unchecked against measurements", "r²SCAN": 285.76, "RPBE": 285.74, "PBEsol": 285.89}], "agreement": {"margin": 0.1, "all methods": {"on_each_member's_sign": {"agree": 5, "disagree": 0}, "on_each_pair's_order": {"agree": 8, "disagree": 0, "too_close_to_tell": 2}}, "RPBE against r²SCAN": {"on_each_member's_sign": {"agree": 5, "disagree": 0}, "on_each_pair's_order": {"agree": 9, "disagree": 0, "too_close_to_tell": 1}, "mean_difference": -0.056, "mean_absolute_difference_as_percent_of_the_mean_size": 0.0, "mean_absolute_difference_in_changes_between_members_as_percent_of_their_mean_size": 9.6}, "PBEsol against r²SCAN": {"on_each_member's_sign": {"agree": 5, "disagree": 0}, "on_each_pair's_order": {"agree": 8, "disagree": 0, "too_close_to_tell": 2}, "mean_difference": 0.092, "mean_absolute_difference_as_percent_of_the_mean_size": 0.0, "mean_absolute_difference_in_changes_between_members_as_percent_of_their_mean_size": 12.6}}}, {"quantity": "shift from free Hhfac's C bonded to O and 2 C, in eV", "methods_and_checks": ["Plane-wave PAW DFT in VASP 6.6.1, as the difference of total energies with and without a core hole, corrected on a surface for the hole's periodic images. Each functional takes the same structure, which r²SCAN+rVV10 in our DFT code relaxed, mostly from a learned potential's proposal. Each element's binding energies are tied to one measured line, so the functionals' agreement on their size shows little, and it's their changes between members that test them. The runs have a frozen core, and on our test molecules r²SCAN's 2p shifts of Al, Si, P and S were on average 6 to 7% larger than all-electron PySCF's, by up to 0.6 eV, and some metals' were off by as large a share or more. A small shift whose initial- and final-state parts nearly cancel can be off by a larger one. A member with unlike atoms of an element gives the sort that its note names. Unless the quantity names an element, that atom can be of another element from one member to the next, as the one that binds comes first. Outside metals each face has its own zero, its vacuum level, so a change of binding energy between faces includes that of their potentials, and spectra wouldn't show it as it stands. Members can differ in their site and coverage, and their own records have the known errors."], "members": [{"member": "bare C54-TiSi₂(001)", "note": "1s of C in Hhfac, bonded to O and 2 C, and to Si of the surface; counted from free Hhfac's C bonded to O and 2 C (the one at 294.33 eV in r²SCAN, 1.31, 1.36 and 1.52 Å from its heavy neighbours); its sort is unchecked against measurements", "r²SCAN": -3.68, "RPBE": -3.6, "PBEsol": -3.54}, {"member": "bare CoSi₂(111), ending in a Si–Co–Si trilayer", "note": "1s of C in Hhfac, bonded to O and 2 C, and to Co of the surface; counted from free Hhfac's C bonded to O and 2 C (the one at 294.47 eV in r²SCAN, 1.23, 1.43 and 1.54 Å from its heavy neighbours); its sort is unchecked against measurements", "r²SCAN": -3.41, "RPBE": -3.31, "PBEsol": -3.26}, {"member": "bare NiSi(010), in the setting Pnma, whose b is the shortest axis", "note": "1s of C in Hhfac, bonded to O and 2 C, and to Si of the surface; counted from free Hhfac's C bonded to O and 2 C (the one at 294.33 eV in r²SCAN, 1.31, 1.36 and 1.52 Å from its heavy neighbours); its sort is unchecked against measurements", "r²SCAN": -3.08, "RPBE": -3.03, "PBEsol": -2.96}, {"member": "bare NiAl(110)", "note": "1s of C in Hhfac, bonded to O and 2 C, and to Ni of the surface; counted from free Hhfac's C bonded to O and 2 C (the one at 294.33 eV in r²SCAN, 1.31, 1.36 and 1.52 Å from its heavy neighbours); its sort is unchecked against measurements. Of its like atoms that share a line, only the one with the hole gives the shift. They differ in the gas, so a step to another member can include a change of atom.", "r²SCAN": -3.64, "RPBE": -3.54, "PBEsol": -3.45}, {"member": "bare RuAl(110)", "note": "1s of C in Hhfac, bonded to O and 2 C, and to Ru of the surface; counted from free Hhfac's C bonded to O and 2 C (the one at 294.33 eV in r²SCAN, 1.31, 1.36 and 1.52 Å from its heavy neighbours); its sort is unchecked against measurements. Of its like atoms that share a line, only the one with the hole gives the shift. They differ in the gas, so a step to another member can include a change of atom.", "r²SCAN": -3.82, "RPBE": -3.68, "PBEsol": -3.57}], "agreement": {"margin": 0.1, "all methods": {"on_each_member's_sign": {"agree": 5, "disagree": 0}, "on_each_pair's_order": {"agree": 8, "disagree": 0, "too_close_to_tell": 2}}, "RPBE against r²SCAN": {"on_each_member's_sign": {"agree": 5, "disagree": 0}, "on_each_pair's_order": {"agree": 8, "disagree": 0, "too_close_to_tell": 2}, "mean_difference": 0.094, "mean_absolute_difference_as_percent_of_the_mean_size": 2.7, "mean_absolute_difference_in_changes_between_members_as_percent_of_their_mean_size": 11.4}, "PBEsol against r²SCAN": {"on_each_member's_sign": {"agree": 5, "disagree": 0}, "on_each_pair's_order": {"agree": 8, "disagree": 0, "too_close_to_tell": 2}, "mean_difference": 0.17, "mean_absolute_difference_as_percent_of_the_mean_size": 4.8, "mean_absolute_difference_in_changes_between_members_as_percent_of_their_mean_size": 17.7}}}, {"quantity": "shift from free Hhfac's O bonded to C, in eV", "methods_and_checks": ["Plane-wave PAW DFT in VASP 6.6.1, as the difference of total energies with and without a core hole, corrected on a surface for the hole's periodic images. Each functional takes the same structure, which r²SCAN+rVV10 in our DFT code relaxed, mostly from a learned potential's proposal. Each element's binding energies are tied to one measured line, so the functionals' agreement on their size shows little, and it's their changes between members that test them. The runs have a frozen core, and on our test molecules r²SCAN's 2p shifts of Al, Si, P and S were on average 6 to 7% larger than all-electron PySCF's, by up to 0.6 eV, and some metals' were off by as large a share or more. A small shift whose initial- and final-state parts nearly cancel can be off by a larger one. A member with unlike atoms of an element gives the sort that its note names. Unless the quantity names an element, that atom can be of another element from one member to the next, as the one that binds comes first. Outside metals each face has its own zero, its vacuum level, so a change of binding energy between faces includes that of their potentials, and spectra wouldn't show it as it stands. Members can differ in their site and coverage, and their own records have the known errors."], "members": [{"member": "bare C54-TiSi₂(001)", "note": "1s of O in Hhfac, bonded to C, and to Ti of the surface; counted from free Hhfac's O bonded to C; its sort is unchecked against measurements", "r²SCAN": -3.39, "RPBE": -3.4, "PBEsol": -3.29}, {"member": "bare CoSi₂(111), ending in a Si–Co–Si trilayer", "note": "1s of O in Hhfac, bonded to C, and to Si of the surface; counted from free Hhfac's O bonded to C; its sort is unchecked against measurements", "RPBE": -2.22, "PBEsol": -2.16}, {"member": "bare NiSi(010), in the setting Pnma, whose b is the shortest axis", "note": "1s of O in Hhfac, bonded to C, and to Si of the surface; counted from free Hhfac's O bonded to C; its sort is unchecked against measurements", "RPBE": -1.89, "PBEsol": -1.79}, {"member": "bare NiAl(110)", "note": "1s of O in Hhfac, bonded to C, and to Al of the surface; counted from free Hhfac's O bonded to C; its sort is unchecked against measurements", "RPBE": -2.93, "PBEsol": -2.82}, {"member": "bare RuAl(110)", "note": "1s of O in Hhfac, bonded to C, and to Al and Ru of the surface; counted from free Hhfac's O bonded to C; its sort is unchecked against measurements", "RPBE": -2.61, "PBEsol": -2.46}]}, {"quantity": "shift from free Hhfac's C bonded to 3 F and C, in eV", "methods_and_checks": ["Plane-wave PAW DFT in VASP 6.6.1, as the difference of total energies with and without a core hole, corrected on a surface for the hole's periodic images. Each functional takes the same structure, which r²SCAN+rVV10 in our DFT code relaxed, mostly from a learned potential's proposal. Each element's binding energies are tied to one measured line, so the functionals' agreement on their size shows little, and it's their changes between members that test them. The runs have a frozen core, and on our test molecules r²SCAN's 2p shifts of Al, Si, P and S were on average 6 to 7% larger than all-electron PySCF's, by up to 0.6 eV, and some metals' were off by as large a share or more. A small shift whose initial- and final-state parts nearly cancel can be off by a larger one. A member with unlike atoms of an element gives the sort that its note names. Unless the quantity names an element, that atom can be of another element from one member to the next, as the one that binds comes first. Outside metals each face has its own zero, its vacuum level, so a change of binding energy between faces includes that of their potentials, and spectra wouldn't show it as it stands. Members can differ in their site and coverage, and their own records have the known errors."], "members": [{"member": "bare C54-TiSi₂(001)", "note": "1s of C in Hhfac, bonded to 3 F and C; the mean of 1 at -2.56 and 1 at -3.04 in r²SCAN; counted from free Hhfac's C bonded to 3 F and C (the one at 298.76 eV in r²SCAN, 1.32, 1.34, 1.35 and 1.54 Å from its heavy neighbours) and free Hhfac's C bonded to 3 F and C (the one at 299.11 eV in r²SCAN, 1.34, 1.34, 1.34 and 1.52 Å from its heavy neighbours); its sort is unchecked against measurements", "r²SCAN": -2.8, "RPBE": -2.85, "PBEsol": -2.81}, {"member": "bare CoSi₂(111), ending in a Si–Co–Si trilayer", "note": "1s of C in Hhfac, bonded to 3 F and C; the mean of 1 at -2.61 and 1 at -2.07 in r²SCAN; counted from free Hhfac's C bonded to 3 F and C (the one at 299.11 eV in r²SCAN, 1.34, 1.34, 1.34 and 1.52 Å from its heavy neighbours) and free Hhfac's C bonded to 3 F and C (the one at 298.76 eV in r²SCAN, 1.32, 1.34, 1.35 and 1.54 Å from its heavy neighbours); its sort is unchecked against measurements", "r²SCAN": -2.34, "RPBE": -2.37, "PBEsol": -2.36}, {"member": "bare NiSi(010), in the setting Pnma, whose b is the shortest axis", "note": "1s of C in Hhfac, bonded to 3 F and C; counted from free Hhfac's C bonded to 3 F and C (the one at 298.76 eV in r²SCAN, 1.32, 1.34, 1.35 and 1.54 Å from its heavy neighbours); its sort is unchecked against measurements. Of its like atoms that share a line, only the one with the hole gives the shift. They differ in the gas, so a step to another member can include a change of atom.", "r²SCAN": -2.17, "RPBE": -2.2, "PBEsol": -2.18}, {"member": "bare NiAl(110)", "note": "1s of C in Hhfac, bonded to 3 F and C; counted from free Hhfac's C bonded to 3 F and C (the one at 299.11 eV in r²SCAN, 1.34, 1.34, 1.34 and 1.52 Å from its heavy neighbours); its sort is unchecked against measurements. Of its like atoms that share a line, only the one with the hole gives the shift. They differ in the gas, so a step to another member can include a change of atom.", "r²SCAN": -2.7, "RPBE": -2.74, "PBEsol": -2.69}, {"member": "bare RuAl(110)", "note": "1s of C in Hhfac, bonded to 3 F and C; counted from free Hhfac's C bonded to 3 F and C (the one at 298.76 eV in r²SCAN, 1.32, 1.34, 1.35 and 1.54 Å from its heavy neighbours); its sort is unchecked against measurements. Of its like atoms that share a line, only the one with the hole gives the shift. They differ in the gas, so a step to another member can include a change of atom.", "r²SCAN": -2.47, "RPBE": -2.46, "PBEsol": -2.41}], "agreement": {"margin": 0.1, "all methods": {"on_each_member's_sign": {"agree": 5, "disagree": 0}, "on_each_pair's_order": {"agree": 8, "disagree": 0, "too_close_to_tell": 2}}, "RPBE against r²SCAN": {"on_each_member's_sign": {"agree": 5, "disagree": 0}, "on_each_pair's_order": {"agree": 8, "disagree": 0, "too_close_to_tell": 2}, "mean_difference": -0.028, "mean_absolute_difference_as_percent_of_the_mean_size": 1.3, "mean_absolute_difference_in_changes_between_members_as_percent_of_their_mean_size": 8.0}, "PBEsol against r²SCAN": {"on_each_member's_sign": {"agree": 5, "disagree": 0}, "on_each_pair's_order": {"agree": 8, "disagree": 0, "too_close_to_tell": 2}, "mean_difference": 0.006, "mean_absolute_difference_as_percent_of_the_mean_size": 0.9, "mean_absolute_difference_in_changes_between_members_as_percent_of_their_mean_size": 11.1}}}, {"quantity": "shift from free Hhfac's C bonded to H and 2 C, in eV", "methods_and_checks": ["Plane-wave PAW DFT in VASP 6.6.1, as the difference of total energies with and without a core hole, corrected on a surface for the hole's periodic images. Each functional takes the same structure, which r²SCAN+rVV10 in our DFT code relaxed, mostly from a learned potential's proposal. Each element's binding energies are tied to one measured line, so the functionals' agreement on their size shows little, and it's their changes between members that test them. The runs have a frozen core, and on our test molecules r²SCAN's 2p shifts of Al, Si, P and S were on average 6 to 7% larger than all-electron PySCF's, by up to 0.6 eV, and some metals' were off by as large a share or more. A small shift whose initial- and final-state parts nearly cancel can be off by a larger one. A member with unlike atoms of an element gives the sort that its note names. Unless the quantity names an element, that atom can be of another element from one member to the next, as the one that binds comes first. Outside metals each face has its own zero, its vacuum level, so a change of binding energy between faces includes that of their potentials, and spectra wouldn't show it as it stands. Members can differ in their site and coverage, and their own records have the known errors."], "members": [{"member": "bare C54-TiSi₂(001)", "note": "1s of C in Hhfac, bonded to H and 2 C; counted from free Hhfac's C bonded to H and 2 C; its sort is unchecked against measurements", "r²SCAN": -3.36, "RPBE": -3.36, "PBEsol": -3.28}, {"member": "bare CoSi₂(111), ending in a Si–Co–Si trilayer", "note": "1s of C in Hhfac, bonded to H and 2 C, and to Co of the surface; counted from free Hhfac's C bonded to H and 2 C; its sort is unchecked against measurements", "r²SCAN": -2.22, "RPBE": -2.22, "PBEsol": -2.17}, {"member": "bare NiSi(010), in the setting Pnma, whose b is the shortest axis", "note": "1s of C in Hhfac, bonded to H and 2 C, and to Ni of the surface; counted from free Hhfac's C bonded to H and 2 C; its sort is unchecked against measurements", "r²SCAN": -2.39, "RPBE": -2.37, "PBEsol": -2.28}, {"member": "bare NiAl(110)", "note": "1s of C in Hhfac, bonded to H and 2 C, and to Ni of the surface; counted from free Hhfac's C bonded to H and 2 C; its sort is unchecked against measurements", "r²SCAN": -2.41, "RPBE": -2.4, "PBEsol": -2.3}, {"member": "bare RuAl(110)", "note": "1s of C in Hhfac, bonded to H and 2 C, and to Ru of the surface; counted from free Hhfac's C bonded to H and 2 C; its sort is unchecked against measurements", "r²SCAN": -2.82, "RPBE": -2.75}]}, {"quantity": "shift from the substrate's own line, of a surface atom that the species has changed, in eV", "methods_and_checks": ["Plane-wave PAW DFT in VASP 6.6.1, as the difference of total energies with and without a core hole, corrected on a surface for the hole's periodic images. Each functional takes the same structure, which r²SCAN+rVV10 in our DFT code relaxed, mostly from a learned potential's proposal. Each element's binding energies are tied to one measured line, so the functionals' agreement on their size shows little, and it's their changes between members that test them. The runs have a frozen core, and on our test molecules r²SCAN's 2p shifts of Al, Si, P and S were on average 6 to 7% larger than all-electron PySCF's, by up to 0.6 eV, and some metals' were off by as large a share or more. A small shift whose initial- and final-state parts nearly cancel can be off by a larger one. A member with unlike atoms of an element gives the sort that its note names. Unless the quantity names an element, that atom can be of another element from one member to the next, as the one that binds comes first. Outside metals each face has its own zero, its vacuum level, so a change of binding energy between faces includes that of their potentials, and spectra wouldn't show it as it stands. Members can differ in their site and coverage, and their own records have the known errors."], "members": [{"member": "bare C54-TiSi₂(001)", "note": "2p3/2 of surface Ti bonded to 8 Si, and to O of the species; its sort is unchecked against measurements", "r²SCAN": 0.64, "RPBE": 0.58, "PBEsol": 0.58}, {"member": "bare CoSi₂(111), ending in a Si–Co–Si trilayer", "note": "2p3/2 of surface Co bonded to 7 Si, and to 2 C of the species; its sort is unchecked against measurements", "r²SCAN": 0.16, "RPBE": 0.14, "PBEsol": 0.15}, {"member": "bare NiSi(010), in the setting Pnma, whose b is the shortest axis", "note": "2p3/2 of surface Ni bonded to 4 Si, and to 2 C of the species; its sort is unchecked against measurements", "r²SCAN": -0.22, "RPBE": -0.22, "PBEsol": -0.22}, {"member": "bare NiAl(110)", "note": "2p3/2 of surface Ni bonded to 6 Al and 4 Ni, and to 2 C of the species; its sort is unchecked against measurements", "r²SCAN": 0.39, "RPBE": 0.35, "PBEsol": 0.34}, {"member": "bare RuAl(110)", "note": "3d5/2 of surface Ru bonded to 6 Al and 4 Ru, and to C and O of the species; its sort is unchecked against measurements", "r²SCAN": 0.39, "RPBE": 0.36, "PBEsol": 0.37}], "agreement": {"margin": 0.1, "all methods": {"on_each_member's_sign": {"agree": 5, "disagree": 0}, "on_each_pair's_order": {"agree": 9, "disagree": 0, "too_close_to_tell": 1}}, "RPBE against r²SCAN": {"on_each_member's_sign": {"agree": 5, "disagree": 0}, "on_each_pair's_order": {"agree": 9, "disagree": 0, "too_close_to_tell": 1}, "mean_difference": -0.03, "mean_absolute_difference_as_percent_of_the_mean_size": 8.3, "mean_absolute_difference_in_changes_between_members_as_percent_of_their_mean_size": 7.2}, "PBEsol against r²SCAN": {"on_each_member's_sign": {"agree": 5, "disagree": 0}, "on_each_pair's_order": {"agree": 9, "disagree": 0, "too_close_to_tell": 1}, "mean_difference": -0.028, "mean_absolute_difference_as_percent_of_the_mean_size": 7.8, "mean_absolute_difference_in_changes_between_members_as_percent_of_their_mean_size": 8.2}}}]}